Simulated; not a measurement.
{"formula": "MnIr4Al5", "space_group": "P4/mmm", "property": "Bader charges", "method": {"name": "r²SCAN, with Bader's analysis of the density", "program": "our DFT code", "known_error": "In our tests on over 100 crystals, our DFT code's and VASP's mean charges of an element differed by 0.01 e in the median, and by about 0.3 e at most, in perchlorates, where our DFT code's match a calculation with all the electrons."}, "notes": ["Sites are numbered by element in the order of the structure's list, and are given only where an element's atoms differ by 0.05 e or more.", "A Bader charge is not an oxidation state: in a salt it's usually smaller, and in an alloy it also counts how the atoms share the space.", "Our own script averages the atoms' charges, and gives any maximum of the density on a bond between two like atoms of a non-metal or metalloid to those atoms.", "Electrons between the atoms, as in an electride, count as an atom's unless the density has a maximum there.", "The values leave out spin–orbit coupling.", "The remaining notes are on the crystal's structure and ground state.", "r²SCAN can give a metal moments that are too large, or that the real one lacks, and can choose the wrong order."], "values": {"mean_charges_e": {"Mn": -0.59, "Ir": -2.38, "Al": 2.02}, "charges_of_unlike_sites_e": {"Ir1": -2.47, "Ir2": -2.28, "Al1": 2.3, "Al2": 1.61, "Al3": 2.29}, "mean_basin_volumes_Å3": {"Mn": 16.2, "Ir": 23.0, "Al": 5.4}}, "structure": {"cell": {"a": 2.949, "c": 15.527}, "sites": [["Mn", "1a", 0, 0, 0], ["Ir", "2g", 0, 0, 0.2054], ["Ir", "2g", 0, 0, 0.4023], ["Al", "1d", 0.5, 0.5, 0.5], ["Al", "2h", 0.5, 0.5, 0.1047], ["Al", "2h", 0.5, 0.5, 0.3026]], "relaxed_in": "r²SCAN", "starting_structure": "a calculated one from the Alexandria database"}, "ground_state": {"method": "r²SCAN", "program": "our DFT code", "energy_above_hull_meV_per_atom": 35, "magnetic_order": "antiferromagnetic"}, "run_times": {"this_property": ["Our DFT code, r²SCAN single point with Bader charges (20 atoms, 338 k-points, spin-polarised): 36 s on 16 vCPUs (AMD EPYC)."]}}